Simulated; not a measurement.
{"what": "The least recoil energy that knocks IrO off a surface, as in sputtering and in the ion step of plasma atomic layer etching", "surface": "Ir(111), with a quarter layer of O in fcc hollows (2×2)", "kick": "It's given to the group IrO, led by its Ir, with ligands that it shared with its neighbours, along the outward normal. All its atoms get the same velocity, whereas a real collision usually hits one. Of a recoil of the Ir alone, only 92% would be the motion of the group as a whole, so its threshold could be quite different.", "series": "Other records change the material, its ending, the modifier, its coverage, the kicked atoms or the angle.", "method": "Born–Oppenheimer molecular dynamics in plane-wave PAW DFT, with r²SCAN in VASP, a cutoff of 400 eV and no dipole correction. It has a shifted 2×2 mesh, Gaussian smearing of 0.2 eV, whose free energy it follows, and the PAW files Ir and O.", "search": "The kicked atoms are given one common velocity, and the rest start still, at 0 K. Velocity Verlet moves them on VASP's forces, with no thermostat and a time step that keeps each move under about 0.1 Å. As bonds stretch, the electrons are solved again from spin-polarised starts, and a lower state is taken. A trial near the threshold then goes back to about where that state became the lower. The energy that it still gains is added to the outward motion of the kicked atoms and their ligands. A trial ends once the leading atom has turned back, or has come clear, with whatever it carries, by 2.5 Å more than the covalent radii's sum and at least 4 Å, or by 0.8 Å less once it's over the whole slab and pulled by under 0.2 eV/Å. One that does neither in 1.6 ps or 700 steps, or that nears the slab's next image, counts as not leaving. One that is clear counts as leaving if it has energy to spare. That is its kinetic energy along the normal, less the binding that remains and the numerical drift of the total energy, of which a hot molecule, or one with atoms that weren't kicked, is charged only its rise's share. The binding comes from the slab and the fragment calculated apart, each neutral and as it stands. Kicks are tried until one that takes it off and one that doesn't lie within 6%. That assumes that a stronger kick never does less, which can fail where the atom runs into others or can take them with it. Where that seemed likely, a weaker kick was tried too.", "limits": "This is one site and one direction, and counts only the first flight. What leaves is taken to be neutral, and the electrons stay in their lowest state that was found. Their total spin is free to change, which a real flight may be too quick for, and would then cost more. There are no vibrations, which would spread the threshold, and no spin–orbit coupling, which would lower it for a heavy open-shell atom. It isn't the ion energy at which sputtering begins, since an ion passes on only part of its energy, and that has to be turned outwards.", "check_against_measurements": "Three thresholds in r²SCAN were checked against electron-beam damage. A threshold's largest part is the energy to free an atom, which was checked by 24 elements' cohesive energies, without zero-point or spin–orbit terms. In r²SCAN those are a mean of 0.36 eV (6%) off, and the differences between elements 0.51 eV (25%), of which 94% have the right sign. The three thresholds meet the marks that were set beforehand, but those differences miss theirs, of 20%, so a comparison between elemental solids is rough. Ir's own cohesive energy is 7.11 eV, 2.4% over the measured one (Kittel, 2005). Its bonds to other elements weren't checked.", "slab": "Ir₆₄O₄, over 102 Å². The slab was cut from the bulk crystal, with 4 atomic layers. The lowest 2 are held at the bulk's places. Its lattice is r²SCAN+rVV10's, from our DFT code. Its free atoms were relaxed in r²SCAN in VASP, to a largest force of 0.03 eV/Å.", "threshold_in_r²SCAN": {"eV": 9.65, "between_eV": [9.386, 9.908], "found": "as the middle of those two kicks, to within 2.7%", "the_Ir_leaves_just_above_it_as": "IrO", "ratio_to_the_frozen_removal_energy": 0.96}, "the_kicked_atoms": {"about": "In r²SCAN, before the kick. Bonds are judged by distance, up to 1.25 times the covalent radii's sum, but none is counted between a compound's cations, and only one for an H on a non-metal. Bader's charges scatter by about 0.1 e between like atoms.", "kicked_mass_Da": 208.2, "depth_of_the_Ir_under_the_highest_atom_Å": 1.22, "bonds_to_the_rest_Å": {"Ir–Ir": [2.6, 2.6, 2.7, 2.71, 2.71, 2.77, 2.77, 2.82, 2.82], "O–Ir": [2.04, 2.04]}, "bonds_within_the_group_Å": {"Ir–O": [2.04]}, "Bader_charges_e": {"the_kicked_Ir": 0.21, "the_whole_group": -0.57, "mean_of_the_atoms_that_hold_it": {"Ir": 0.09}}}, "frozen_removal_energy": {"about": "The energy to take the kicked atoms far away with every atom frozen, theirs and the slab's, as single points on the r²SCAN structure. The slab and the free atoms are each neutral, and each the lowest that a few starting spins led to. The other methods start from r²SCAN's electronic states, and only rVV10 has long-range dispersion. Nothing relaxes, so it's more than a desorption energy.", "eV": {"r²SCAN": 10.0, "r²SCAN+rVV10": 10.54, "PBEsol": 11.2, "RPBE": 8.43}, "the_methods": "agree that it costs energy", "spread_eV": 2.77, "spread_%_of_r²SCAN's": 27.7, "moments_in_r²SCAN_μB": {"free IrO": 3, "the slab that is left": 0.02}}, "trials_in_r²SCAN": [{"kick_eV": 7.978, "outcome": "the Ir turned back", "after_fs": 251, "steps_calculated": 85, "highest_rise_of_the_group's_centre_Å": 2.66, "gained_by_changes_of_spin_state_eV": 0.01, "drift_of_the_total_energy_%_of_the_kick": -0.2}, {"kick_eV": 9.386, "outcome": "the Ir turned back", "after_fs": 356, "steps_calculated": 129, "highest_rise_of_the_group's_centre_Å": 3.33, "gained_by_changes_of_spin_state_eV": 0.03, "drift_of_the_total_energy_%_of_the_kick": 0.9}, {"kick_eV": 9.908, "outcome": "IrO leaves", "after_fs": 276, "steps_calculated": 94, "highest_rise_of_the_group's_centre_Å": 4.16, "kinetic_energy_along_the_normal_eV": 0.76, "binding_that_remains_eV": 0.15, "spare_eV": 0.6, "gained_by_changes_of_spin_state_eV": 0.01, "drift_of_the_total_energy_%_of_the_kick": 0.1}, {"kick_eV": 10.46, "outcome": "IrO leaves", "after_fs": 236, "steps_calculated": 80, "highest_rise_of_the_group's_centre_Å": 4.15, "kinetic_energy_along_the_normal_eV": 1.47, "binding_that_remains_eV": 0.15, "spare_eV": 1.3, "gained_by_changes_of_spin_state_eV": 0.01, "drift_of_the_total_energy_%_of_the_kick": 0.2}, {"kick_eV": 14.3, "outcome": "Ir leaves", "kicked_atoms_that_the_Ir_left_behind": ["O"], "after_fs": 167, "steps_calculated": 59, "highest_rise_of_the_group's_centre_Å": 4.11, "kinetic_energy_along_the_normal_eV": 4.26, "binding_that_remains_eV": 0.14, "spare_eV": 4.19, "gained_by_changes_of_spin_state_eV": 0.01, "drift_of_the_total_energy_%_of_the_kick": -0.4}], "the_slowest_flight_that_left": {"about": "In r²SCAN, after the kick of 9.908 eV. The rise, the kinetic energy and the pull are along the normal, for the centre of mass of the kicked atoms with any ligands that hung on them, less any that have broken away. Their moment is that within the PAW spheres, which hold only part of it.", "columns": ["fs", "rise_Å", "kinetic_energy_eV", "the_cell's_potential_energy_eV", "pull_back_eV_per_Å", "moment_μB"], "rows": [[17.04, 0.5, 8.59, 1.11, 3.68, 0.0], [38.04, 1.06, 6.62, 2.57, 3.56, 0.0], [59.04, 1.54, 4.71, 3.94, 4.1, 1.55], [83.04, 2.0, 3.6, 5.73, 1.19, 1.69], [115.93, 2.54, 2.18, 7.32, 1.96, 1.65], [154.93, 3.03, 1.28, 8.36, 1.28, 2.34], [202.57, 3.51, 0.95, 8.25, 0.4, 2.49], [258.25, 4.0, 0.8, 8.42, 0.21, 2.6]], "hardest_pull_eV_per_Å": 4.27, "at_a_rise_of_Å": 1.48, "as_IrO_comes_clear": {"angle_from_the_normal_deg": 5, "kinetic_energy_of_its_sideways_motion_eV": 0.01, "kinetic_energy_of_its_rotation_and_vibration_eV": 0.36, "kinetic_energy_of_the_slab_eV": 0.35, "largest_move_of_an_atom_of_the_slab_Å": 0.16}}, "tests_of_the_method": {"The frozen removal energy in r²SCAN on a shifted 3×3 mesh": {"eV": 9.96, "difference_eV": -0.04, "difference_%": -0.4}}, "structure": {"about": "In Å, with atoms counted from 0.", "cell": [[10.844, 0.0, 0.0], [-5.422, 9.391, 0.0], [0.0, 0.0, 21.8]], "symbols": ["Ir", "Ir", "Ir", "Ir", "Ir", "Ir", "Ir", "Ir", "Ir", "Ir", "Ir", "Ir", "Ir", "Ir", "Ir", "Ir", "Ir", "Ir", "Ir", "Ir", "Ir", "Ir", "Ir", "Ir", "Ir", "Ir", "Ir", "Ir", "Ir", "Ir", "Ir", "Ir", "Ir", "Ir", "Ir", "Ir", "Ir", "Ir", "Ir", "Ir", "Ir", "Ir", "Ir", "Ir", "Ir", "Ir", "Ir", "Ir", "Ir", "Ir", "Ir", "Ir", "Ir", "Ir", "Ir", "Ir", "Ir", "Ir", "Ir", "Ir", "Ir", "Ir", "Ir", "Ir", "O", "O", "O", "O"], "positions": [[-4.066, 8.608, 2.0], [0.0, 1.565, 2.0], [-1.356, 3.913, 2.0], [-2.711, 6.261, 2.0], [-1.356, 8.608, 2.0], [2.711, 1.565, 2.0], [1.356, 3.913, 2.0], [0.0, 6.261, 2.0], [1.356, 8.608, 2.0], [5.422, 1.565, 2.0], [4.066, 3.913, 2.0], [2.711, 6.261, 2.0], [4.066, 8.608, 2.0], [8.133, 1.565, 2.0], [6.777, 3.913, 2.0], [5.422, 6.261, 2.0], [-2.711, 7.826, 4.214], [1.356, 0.783, 4.214], [0.0, 3.13, 4.214], [-1.356, 5.478, 4.214], [0.0, 7.826, 4.214], [4.066, 0.783, 4.214], [2.711, 3.13, 4.214], [1.356, 5.478, 4.214], [2.711, 7.826, 4.214], [6.777, 0.783, 4.214], [5.422, 3.13, 4.214], [4.066, 5.478, 4.214], [5.422, 7.826, 4.214], [9.488, 0.783, 4.214], [8.133, 3.13, 4.214], [6.777, 5.478, 4.214], [-1.35, 7.04, 6.419], [-2.708, 9.386, 6.404], [1.361, 2.344, 6.419], [0.003, 4.69, 6.404], [1.362, 7.043, 6.404], [0.009, 9.386, 6.399], [4.073, 2.347, 6.404], [2.72, 4.69, 6.399], [4.072, 7.04, 6.419], [2.714, 9.386, 6.404], [6.783, 2.344, 6.419], [5.425, 4.69, 6.404], [-4.06, 7.043, 6.404], [-5.412, 9.386, 6.399], [-1.349, 2.348, 6.404], [-2.702, 4.69, 6.399], [-0.057, 6.293, 8.668], [-1.355, 8.545, 8.664], [2.654, 1.598, 8.668], [1.356, 3.849, 8.664], [2.766, 6.291, 8.664], [1.357, 8.607, 8.594], [5.477, 1.596, 8.664], [4.068, 3.912, 8.594], [5.365, 6.294, 8.668], [4.067, 8.545, 8.664], [8.075, 1.598, 8.668], [6.778, 3.849, 8.664], [-2.656, 6.291, 8.664], [-4.065, 8.607, 8.594], [0.055, 1.596, 8.664], [-1.354, 3.912, 8.594], [1.356, 5.478, 9.887], [4.066, 0.782, 9.887], [6.777, 5.478, 9.887], [9.488, 0.783, 9.887]], "held_atoms": [0, 1, 2, 3, 4, 5, 6, 7, 8, 9, 10, 11, 12, 13, 14, 15, 16, 17, 18, 19, 20, 21, 22, 23, 24, 25, 26, 27, 28, 29, 30, 31], "kicked_atoms": [49, 65], "direction_of_the_kick": [0, 0, 1], "moves_of_over_0.2_Å_by_the_end_of_the_trial_at_9.908_eV": {"Ir 49": [0.08, -0.25, 4.35], "O 65": [0.07, -0.74, 1.79]}}, "run_times": ["r²SCAN relaxation in VASP (68 atoms): 2,366 s on 32 vCPUs (Intel Xeon).", "single point in VASP (r²SCAN), 7 runs (66 to 68 atoms): 450 to 1,538 s each on 32 vCPUs (AMD EPYC, Intel Xeon).", "single points of a free atom or molecule in VASP, in several spin states (r²SCAN), 4 runs (1 to 2 atoms): 185 to 1,079 s each on 16 vCPUs (AMD EPYC).", "a leg of a r²SCAN trajectory in VASP, 19 runs (68 atoms): 1,221 to 9,069 s each on 32 vCPUs (AMD EPYC, Intel Xeon).", "single points in VASP (r²SCAN, r²SCAN+rVV10, PBEsol, RPBE), 2 runs (66 to 68 atoms): 445 to 634 s each on 32 vCPUs (AMD EPYC).", "single points of a free atom or molecule in VASP, in several spin states (r²SCAN, r²SCAN+rVV10, PBEsol, RPBE) (2 atoms): 328 s on 16 vCPUs (AMD EPYC).", "r²SCAN single point in VASP, with Bader's charges by critic2 (68 atoms): 581 s on 32 vCPUs (AMD EPYC)."]}